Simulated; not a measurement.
{"formula": "CsMnMo2O8", "space_group": "C2/m", "property": "magnetocrystalline anisotropy and orbital moments", "method": {"name": "r²SCAN with spin–orbit coupling, in the projected form, by second variation", "program": "dft", "known_error": "Our tests hardly cover such a crystal, and so don't give its error. r²SCAN has no unique form for spins that can tilt. On 60 random magnets with small cells, in the DFT code but with older PAW data and coarser k-meshes, the spin–orbit part in its multicollinear form, which we trust less, differed from the projected form's by a median of 21%, and had the other sign for 6. In the projected form, second variation came within 10% of self-consistent runs for 56 of the 58 of those that had both."}, "notes": ["These values belong to the calculated collinear order, which may well not be the real one, and another order would have others.", "In the calculated order, spins are opposed in half of the Mn–Mn pairs at 5.58 Å and in all at 5.67 Å. The real crystal's pattern can be another.", "None of the insulators with first-row d³ or high-spin d⁵ ions that we set against measurement had a measured anisotropy over 0.3 meV per magnetic atom. Where the calculated one was larger, PBE and r²SCAN have differed by as much as a factor of two or three.", "The anisotropy is for 0 K, and includes the dipolar energy. We haven't tested the orbital moments against measurements.", "An element's sites are numbered as they come in the structure.", "The remaining notes are on the crystal's structure and ground state.", "In our tests on oxides, the gap in r²SCAN with a U missed measured ones by 0.5 eV on average, and was about as often too wide as too narrow.", "r²SCAN+U can choose the wrong magnetic order, or give one to a crystal that really has none."], "caution": "Some of these results are doubtful; see the notes after them.", "values": {"anisotropy_constant_MJ_per_m3": 0.64, "anisotropy_energy_meV_per_magnetic_atom": 0.91, "easy_axis": "[1 −0.02 0.44]", "direction_is_clear_of_the_known_error": null, "orbital_moments_μB": {"spins along [1 −0.02 0.44]": {"Mn": -0.028}, "spins along [−0.21 1 0.67]": {"Mn": -0.006}}}, "structure": {"cell": {"a": 9.614, "b": 5.667, "c": 8.423, "beta": 91.5}, "sites": [["Cs", "2a", 0, 0, 0], ["Mn", "2c", 0, 0, 0.5], ["Mo", "4i", 0.3668, 0, 0.6887], ["O", "4i", 0.2198, 0, 0.5646], ["O", "4i", 0.3202, 0, 0.8853], ["O", "8j", 0.0297, 0.2387, 0.3423]], "relaxed_in": "r²SCAN+U (U = 1.7 eV on Mn and 2.7 eV on Mo)", "starting_structure": "a calculated one from the Open Quantum Materials Database"}, "ground_state": {"method": "r²SCAN+U", "program": "dft", "energy_above_hull_meV_per_atom": 4, "magnetic_order": "antiferromagnetic"}, "notes_on_the_results": {"notes": ["These values may be far off, even in sign, since it is an insulator whose Mn has 4 of one spin's d orbitals, and none of the other's, over 80% full.", "Spin–orbit coupling is added to the collinear state by second variation. In r²SCAN the spin moments within atomic spheres are Mn ±3.26, O1 ±0.03 μB. This calculation leaves out the U, so its moments and gap differ from the ground state's. Without spin–orbit coupling, and on a rough k-mesh, the gap is about 1.3 eV.", "The easiest direction comes out as [1 −0.02 0.44]. Spins along [−0.21 1 0.67] cost 0.91 meV per magnetic atom more, and along [0.19 1 −0.59], the hardest, 0.93. The barrier between the first two is K = 0.64 MJ/m³. The order has less symmetry than the crystal, and this is for the domain whose spins are reversed by the shortest step along [110] and kept by that along [1 −1 0].", "In meV per magnetic atom, the energy along [−0.21 1 0.67] less that along [1 −0.02 0.44] is made of +0.91 from spin–orbit coupling in second variation and +0.00 from the dipolar fields between the atoms (without a sample's shape). Half the change in each element's spin–orbit energy is Cs +0.01, Mn +0.83, Mo +0.10, O −0.02. That splits what two elements cause together equally between them, and would add up to the first part if second order were exact.", "Orbital moments are means over a site's atoms, projected on orthogonalised (Löwdin) atomic orbitals, in second variation, and positive where parallel to the atom's spin.", "The dipolar part is summed over the spin density of the run without spin–orbit coupling. It leaves out each atom's field on itself, taking an atom to be all the points that lie nearest to it. With touching spheres as the atoms, it would be +0.02 meV per magnetic atom, in place of +0.00.", "In its projected form, r²SCAN sees the spin density only along the direction that is being tested, so a tilt of the spins away from that direction has no exchange field.", "The finest k-mesh has 192 points, with a smearing of 0.05 eV. The directions are compared by their free energies at that smearing. The PAW data and the cutoff, of 594 eV, are the defaults of the DFT code."]}, "run_times": {"this_property": ["r²SCAN single point (24 atoms, 24 k-points, spin-polarised): 35 s on 8 vCPUs (Intel Xeon).", "NumPy and SciPy, dipolar sum over the spin density: 18 s on 8 vCPUs (Intel Xeon).", "r²SCAN single point with force-theorem magnetic anisotropy, continued from the converged state, 2 runs (24 atoms, 24 k-points, spin-polarised): 1.8 min and 7.8 min (192-point k-mesh for the non-self-consistent bands) on 8 vCPUs (Intel Xeon).", "Together these used 84 vCPU-minutes."]}}